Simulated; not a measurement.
{"formula": "Na6ZnS4", "space_group": "P6_3mc", "property": "infrared spectrum", "method": {"name": "r²SCAN, from the harmonic vibrations at Γ and the Born charges", "program": "dft", "known_error": "In our tests of r²SCAN on 200 measured infrared and Raman lines of 41 crystals, half of the frequencies were within 1.6% and nine in ten within 7%, soft ones worst, but no intensity was compared with a measurement."}, "notes": ["By symmetry, the optical modes are 11E2, seen in Raman spectra alone; 7A1 + 10E1, seen in both Raman and infrared spectra; and 3A2 + 8B1 + 3B2, seen in neither.", "Only a few kinds of bond are examined in naming a mode's motion, so it may also stretch others.", "The lines are at their harmonic, transverse frequencies. Stability away from Γ wasn't calculated. Intensities are areas, averaged over directions and for a mole of the formula as it's written. A relative one has the largest as 100, and is null where symmetry forbids the line. Brackets give the direction of the field that is absorbed. Only the main shares of the kinetic energy are given.", "The remaining notes are on the crystal's structure and ground state.", "The gap in r²SCAN is typically 20 to 30% too narrow, by our tests."], "caution": "Some of these results are doubtful; see the notes after them.", "structure": {"cell": {"a": 8.889, "c": 6.867}, "sites": [["Na", "6c", 0.1475, 0.8525, 0], ["Na", "6c", 0.4699, 0.5301, 0.327], ["Zn", "2b", "1/3", "2/3", 0.7101], ["S", "2b", "1/3", "2/3", 0.0549], ["S", "6c", 0.188, 0.812, 0.6033]], "relaxed_in": "r²SCAN", "starting_structure": "a calculated one from the Materials Project"}, "values": {"infrared_active_lines": 17, "strongest_line_cm-1": 206, "its_intensity_km_per_mol": 616, "total_intensity_km_per_mol": 2399, "highest_polar_longitudinal_frequency_cm-1": 327, "lines": [{"frequency_cm-1": 81, "symmetry": "E2", "relative_intensity": null, "raman_active": true, "kinetic_energy": "Na 52%, S 42%"}, {"frequency_cm-1": 92, "symmetry": "B1", "relative_intensity": null, "raman_active": false, "kinetic_energy": "Zn 56%, S 26%, Na 18%", "motion": "shifts ZnS₄ groups"}, {"frequency_cm-1": 95, "symmetry": "E2", "relative_intensity": null, "raman_active": true, "kinetic_energy": "Zn 44%, S 32%, Na 24%"}, {"frequency_cm-1": 98, "symmetry": "A2", "relative_intensity": null, "raman_active": false, "kinetic_energy": "S 69%, Na 31%", "motion": "turns ZnS₄ groups"}, {"frequency_cm-1": 102, "symmetry": "E2", "relative_intensity": null, "raman_active": true, "kinetic_energy": "Na 86%"}, {"frequency_cm-1": 106, "symmetry": "E1 (⊥ c)", "relative_intensity": 0, "raman_active": true, "kinetic_energy": "Na 78%"}, {"frequency_cm-1": 109, "symmetry": "E1 (⊥ c)", "relative_intensity": 3, "raman_active": true, "kinetic_energy": "Na 57%, S 29%"}, {"frequency_cm-1": 116, "symmetry": "B2", "relative_intensity": null, "raman_active": false, "kinetic_energy": "Na 83%, S 17%"}, {"frequency_cm-1": 124, "symmetry": "A1 (∥ c)", "relative_intensity": 1, "raman_active": true, "kinetic_energy": "Na 56%, Zn 41%"}, {"frequency_cm-1": 125, "symmetry": "E2", "relative_intensity": null, "raman_active": true, "kinetic_energy": "Na 94%"}, {"frequency_cm-1": 134, "symmetry": "B1", "relative_intensity": null, "raman_active": false, "kinetic_energy": "Na 87%"}, {"frequency_cm-1": 135, "symmetry": "E2", "relative_intensity": null, "raman_active": true, "kinetic_energy": "Na 94%"}, {"frequency_cm-1": 135, "symmetry": "A2", "relative_intensity": null, "raman_active": false, "kinetic_energy": "Na 97%"}, {"frequency_cm-1": 146, "symmetry": "A1 (∥ c)", "relative_intensity": 7, "raman_active": true, "kinetic_energy": "Na 88%"}, {"frequency_cm-1": 148, "symmetry": "B2", "relative_intensity": null, "raman_active": false, "kinetic_energy": "S 59%, Na 41%", "motion": "turns ZnS₄ groups"}, {"frequency_cm-1": 148, "symmetry": "B1", "relative_intensity": null, "raman_active": false, "kinetic_energy": "Na 81%, S 15%"}, {"frequency_cm-1": 150, "symmetry": "E1 (⊥ c)", "relative_intensity": 20, "raman_active": true, "kinetic_energy": "Na 71%, Zn 25%"}, {"frequency_cm-1": 157, "symmetry": "E1 (⊥ c)", "relative_intensity": 26, "raman_active": true, "kinetic_energy": "Na 89%"}, {"frequency_cm-1": 160, "symmetry": "E2", "relative_intensity": null, "raman_active": true, "kinetic_energy": "S 62%, Na 32%"}, {"frequency_cm-1": 165, "symmetry": "E1 (⊥ c)", "relative_intensity": 15, "raman_active": true, "kinetic_energy": "S 54%, Na 42%"}, {"frequency_cm-1": 165, "symmetry": "A1 (∥ c)", "relative_intensity": 0, "raman_active": true, "kinetic_energy": "Na 96%"}, {"frequency_cm-1": 176, "symmetry": "A1 (∥ c)", "relative_intensity": 16, "raman_active": true, "kinetic_energy": "Na 53%, S 35%"}, {"frequency_cm-1": 183, "symmetry": "E1 (⊥ c)", "relative_intensity": 7, "raman_active": true, "kinetic_energy": "Na 78%, S 22%"}, {"frequency_cm-1": 183, "symmetry": "E2", "relative_intensity": null, "raman_active": true, "kinetic_energy": "Na 71%, S 29%"}, {"frequency_cm-1": 189, "symmetry": "E1 (⊥ c)", "relative_intensity": 0, "raman_active": true, "kinetic_energy": "S 82%", "motion": "bends ZnS₄ groups"}, {"frequency_cm-1": 196, "symmetry": "B1", "relative_intensity": null, "raman_active": false, "kinetic_energy": "Na 59%, S 38%"}, {"frequency_cm-1": 197, "symmetry": "A1 (∥ c)", "relative_intensity": 84, "raman_active": true, "kinetic_energy": "Na 59%, S 40%"}, {"frequency_cm-1": 204, "symmetry": "E2", "relative_intensity": null, "raman_active": true, "kinetic_energy": "S 54%, Na 46%"}, {"frequency_cm-1": 206, "symmetry": "E1 (⊥ c)", "relative_intensity": 100, "raman_active": true, "kinetic_energy": "S 57%, Na 39%"}, {"frequency_cm-1": 211, "symmetry": "B1", "relative_intensity": null, "raman_active": false, "kinetic_energy": "Na 54%, S 39%"}, {"frequency_cm-1": 222, "symmetry": "E2", "relative_intensity": null, "raman_active": true, "kinetic_energy": "Na 66%, S 23%"}, {"frequency_cm-1": 225, "symmetry": "B1", "relative_intensity": null, "raman_active": false, "kinetic_energy": "Na 87%"}, {"frequency_cm-1": 234, "symmetry": "E2", "relative_intensity": null, "raman_active": true, "kinetic_energy": "S 70%, Na 19%", "motion": "bends ZnS₄ groups"}, {"frequency_cm-1": 241, "symmetry": "A2", "relative_intensity": null, "raman_active": false, "kinetic_energy": "Na 73%, S 27%"}, {"frequency_cm-1": 243, "symmetry": "B2", "relative_intensity": null, "raman_active": false, "kinetic_energy": "Na 76%, S 24%"}, {"frequency_cm-1": 253, "symmetry": "E1 (⊥ c)", "relative_intensity": 21, "raman_active": true, "kinetic_energy": "Na 81%, S 16%"}, {"frequency_cm-1": 277, "symmetry": "B1", "relative_intensity": null, "raman_active": false, "kinetic_energy": "S 82%", "motion": "stretches Zn–S antisymmetrically"}, {"frequency_cm-1": 277, "symmetry": "E2", "relative_intensity": null, "raman_active": true, "kinetic_energy": "S 72%, Na 17%", "motion": "stretches Zn–S antisymmetrically"}, {"frequency_cm-1": 278, "symmetry": "A1 (∥ c)", "relative_intensity": 25, "raman_active": true, "kinetic_energy": "S 82%", "motion": "stretches Zn–S antisymmetrically"}, {"frequency_cm-1": 286, "symmetry": "E1 (⊥ c)", "relative_intensity": 64, "raman_active": true, "kinetic_energy": "S 72%, Zn 19%", "motion": "stretches Zn–S antisymmetrically"}, {"frequency_cm-1": 305, "symmetry": "A1 (∥ c)", "relative_intensity": 0, "raman_active": true, "kinetic_energy": "S 99%", "motion": "stretches Zn–S symmetrically"}, {"frequency_cm-1": 310, "symmetry": "B1", "relative_intensity": null, "raman_active": false, "kinetic_energy": "S 90%", "motion": "stretches Zn–S symmetrically"}]}, "ground_state": {"method": "r²SCAN", "program": "dft", "energy_above_hull_meV_per_atom": 0, "magnetic_order": "none"}, "notes_on_the_results": {"notes": ["The second strongest line, at 197 cm⁻¹, is 84% as strong as the strongest, so a small error could make them change places.", "The Born charges, as means over directions and each element's atoms, are 1.03 for Na, 1.64 for Zn and −1.96 for S. A line's dipole needn't follow from the mean Born charges, since their principal values run from 0.77 to 1.30 for Na and from −2.47 to −1.71 for S."]}, "run_times": {"this_property": ["r²SCAN DFPT Γ-point phonons, permittivity and Born charges with their ground state (22 atoms, 36 k-points, further k-points of its own for the field's response): 72 s on 16 vCPUs (AMD EPYC)."]}}